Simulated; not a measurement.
{"formula": "MnGaSn", "space_group": "I4/mmm", "property": "electric field gradients and quadrupole couplings", "method": {"name": "r²SCAN", "program": "dft", "known_error": "In our tests on 74 crystals, none a known magnet or with a U, 83 quadrupole couplings lay typically 10% from the measured ones, but small ones can be far off, and in four salts with nearly degenerate d orbitals Fe's Mössbauer splittings were mostly 1.6 to 3 times too large."}, "notes": ["The gradients are for atoms at rest. Vzz is the tensor's principal value of largest size. A coupling is the size of eQVzz/h, for the isotope's tabulated quadrupole moment Q (Stone, IAEA, INDC(NDS)-0833, 2021).", "Spin–orbit coupling is left out, which can move the gradients at and beside Sn. In our tests it moved some heavy elements' by next to nothing, and Bi's in Bi₂Se₃ by over half.", "The gradients are those of the magnetic state, whose order, uneven filling of the orbitals or slight distortion can give a site a gradient or an asymmetry that the structure's symmetry forbids. Where it makes a site's atoms differ, the largest is given. An NQR line leaves out the hyperfine field of that order, which would split it.", "The remaining notes are on the crystal's structure and ground state.", "r²SCAN puts grey tin, the reference for Sn, about 0.1 eV per atom too far below white tin, the metal (against the real difference in Mehl et al., arXiv:2010.07168). So a metal's formation energy can be about 0.1 eV too high for each Sn atom, as our fit to measured intermetallics also finds, with a wide scatter. That changes its energy above the hull only where elemental Sn is a competing phase.", "r²SCAN can give a metal moments that are too large, or that the real one lacks, and can choose the wrong order.", "r²SCAN's large moments on Mn made several metals' volumes over 5% too large in our tests."], "caution": "Some of these results are doubtful; see the notes after them.", "values": {"sites": {"Mn": {"Vzz_1e21_V_per_m2": 1.01, "asymmetry": 0.6, "isotope": "55Mn", "quadrupole_coupling_size_MHz": 8.06, "highest_NQR_line_MHz": 2.28}, "Ga": {"Vzz_1e21_V_per_m2": -2.44, "asymmetry": 0.0, "Vzz_axis": "along c (towards a neighbouring Sn)", "isotope": "69Ga", "quadrupole_coupling_size_MHz": 10.1, "highest_NQR_line_MHz": 5.04}, "Sn": {"Vzz_1e21_V_per_m2": -11.2, "asymmetry": 0.0}}}, "structure": {"cell": {"a": 4.257, "c": 12.514}, "sites": [["Mn", "4c", 0, 0.5, 0], ["Ga", "4e", 0, 0, 0.1315], ["Sn", "4e", 0, 0, 0.3495]], "relaxed_in": "r²SCAN", "starting_structure": "a calculated one from the Alexandria database"}, "ground_state": {"method": "r²SCAN", "program": "dft", "energy_above_hull_meV_per_atom": 77, "magnetic_order": "antiferromagnetic", "kind_of_order_is_decided_in_this_method": false}, "notes_on_the_results": {"notes": ["By Löwdin's projections, Ga's p orbital along the axis of Vzz holds 0.83 electrons, and the two across it 0.77 each on average. These counts move charge from anions to cations, so they compare only between sites with like neighbours, and to about 0.03 electron. In our tests an imbalance of under 0.2 electron followed the gradient poorly.", "At Mn and Sn, a coarser mesh of k-points may change the gradient by up to a quarter, or by 0.04 × 10²¹ V/m² where it is small.", "The remaining notes are on the crystal's structure and ground state.", "The magnetic order is undecided, since the lowest states are too close to rank with confidence."]}, "run_times": {"this_property": ["r²SCAN single point with electric field gradients, 2 runs (12 atoms, spin-polarised): 11 s (384 k-points) and 20 s (864 k-points) on 16 vCPUs (AMD EPYC).", "r²SCAN single point (12 atoms, 392 k-points, spin-polarised): 18 s on 16 vCPUs (AMD EPYC).", "Together these used 13 vCPU-minutes."]}}